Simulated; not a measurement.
{"material": "bilayer As (group 64)", "family": "bilayers of layered halides, oxides and other crystals", "design": {"layer": "As (group 64)"}, "joint": "bilayer As (group 64)", "method": "Two layers in vacuum, at 0 K, with their atoms and lattice relaxed in r²SCAN+rVV10 (PAW, 500 eV, and 700 eV for the lattice). They are also pressed up to 1.2 Å closer and relaxed again, and the lower minimum is kept. Stiffnesses are those between the layers' centres of mass, with each plane of atoms free to move as a whole, and that for shear is the mean of two directions. The parted layers keep the joint's lattice. Where a crystal has two unlike gaps that alternate, only one is calculated. Band gaps are found on a k-mesh, where any spin–orbit shift is r²SCAN's, and any shift to HSE06 is interpolated from a mesh that may be coarser. Energies and forces have no spin–orbit coupling or dipole correction. No other stacking, magnetic order or charge-density wave is sought.", "check_against_measurements": {"summary": "The gap was compared with those of 43 bulk crystals (Crystallography Open Database), 36 of them with halogens outermost. On the 40 that gave a value it was 0.02 Å too wide on average, and 0.11 Å off in a change between two of them, against 1.0 Å for predicting none. Only three had gaps under 2 Å, which came out about 0.16 Å too narrow, and without them the error is 0.09 Å against 0.46. All but one had at most 8 atoms in a layer's cell, as only half of the list does. The comparison leaves out hydroxides, which are unchecked, and five layers with pnictogens outermost that had been compared earlier, one of which was 1.1 Å wider than its bulk crystal. The stiffnesses were compared with 13 crystals' each, nearly all from a bulk crystal's elastic constants or vibrations, which needn't be a bilayer's. A change in the shear stiffness was off by a factor of 2.3, against 2.7 for predicting none, and one in the normal stiffness by a factor of 2.6, which is no better than predicting none. Without that same pnictogen the factors are 1.5 and 1.9. The work of separation is unchecked.", "properties": {"gap between the layers": {"bar": "met", "least_change_taken_as_resolved": "0.35 Å"}}, "failed": {"normal stiffness": "an error in a change of 0.96 in the logarithm, against a bar of 0.25 and 0.88 for predicting no change"}}, "start": "The layers began as they lie in a measured crystal, of space group 64 (the Crystallography Open Database's entry 9013006; Smith et al., Philosophical magazine, 1975). Their gap began at 3.08 Å. Once relaxed, they were pressed 1.2 Å closer and relaxed again, which led to the same energy, within 0.002 J/m².", "spins": "The calculation has no spin polarisation.", "k_mesh": [15, 12], "values": {"normal_stiffness_GPa_per_nm": 88.7, "breathing_mode_per_cm": 41.4, "breathing_mode_share_of_rigid_motion": 1.0, "shear_stiffness_GPa_per_nm": 14.0, "shear_modes_per_cm": [12.1, 19.9], "gap_between_outermost_nuclei_angstrom": 3.182, "nearest_atoms": "As–As", "nearest_distance_angstrom": 3.73, "work_of_separation_J_per_m2": 0.416, "rigid_pull_angstrom_and_J_per_m2": [[-0.3625, 0.0839], [-0.1825, 0.0179], [-0.0025, 0.0], [0.1775, 0.0119], [0.3575, 0.0405], [0.5375, 0.0771], [0.7175, 0.1158], [0.8975, 0.1536], [1.0775, 0.1884]], "one_layer_as_it_lies_in_the_joint": {"method": "HSE06 plus r²SCAN's spin–orbit shift", "band_gap_eV": 1.35}, "bilayer": {"method": "HSE06 plus r²SCAN's spin–orbit shift", "band_gap_eV": 0.96}}, "structure_before_relaxing": {"lattice_angstrom": [[3.65, 0.0, 0.0], [0.0, 4.47, 0.0], [0.0, 0.0, 22.68]], "symbols": ["As", "As", "As", "As", "As", "As", "As", "As"], "positions_angstrom": [[1.825, 4.202, 7.38], [0.0, 2.503, 7.38], [1.825, 0.268, 9.8], [0.0, 1.967, 9.8], [0.0, 4.202, 12.88], [1.825, 2.503, 12.88], [0.0, 0.268, 15.3], [1.825, 1.967, 15.3]], "layer": [0, 0, 0, 0, 1, 1, 1, 1]}, "structure": {"lattice_angstrom": [[3.6358, 0.0, 0.0], [0.0, 4.6959, 0.0], [0.0, 0.0, 22.68]], "symbols": ["As", "As", "As", "As", "As", "As", "As", "As"], "positions_angstrom": [[1.818, 4.357, 7.376], [0.0, 2.687, 7.376], [1.818, 0.338, 9.75], [0.0, 2.01, 9.75], [0.0, 4.358, 12.932], [1.818, 2.686, 12.932], [0.0, 0.339, 15.307], [1.818, 2.009, 15.307]], "layer": [0, 0, 0, 0, 1, 1, 1, 1]}, "run_times": ["r²SCAN+rVV10 relaxation of the lattice in the DFT code, 2 runs (8 atoms): 55 to 105 s each on 16 vCPUs (AMD EPYC).", "r²SCAN+rVV10 relaxation (8 atoms): 8 s on 16 vCPUs (AMD EPYC).", "r²SCAN+rVV10 relaxation, 2 runs (4 atoms): 105 to 106 s each on 4 vCPUs (Intel Xeon).", "r²SCAN+rVV10 single points, 6 runs (8 atoms): 45 to 251 s each on 16 vCPUs (AMD EPYC, Intel Xeon).", "r²SCAN+rVV10 band edges, 4 runs (4 to 8 atoms): 4 to 30 s each on 16 vCPUs (AMD EPYC, Intel Xeon).", "r²SCAN spin–orbit band edges, 2 runs (4 to 8 atoms): 43 to 69 s each on 16 vCPUs (AMD EPYC).", "HSE06 band edges, 2 runs (4 to 8 atoms): 24 to 48 s each on 16 vCPUs (AMD EPYC)."]}